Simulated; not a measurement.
{"formula": "C8H7N3S2", "space_group": "P2_12_12_1", "property": "band gap", "method": {"name": "HSE06, without phonons or spin–orbit coupling, but for the values that name the coupling", "program": "dft", "known_error": ""}, "notes": ["HSE06's band edges were sought on its k-mesh, at points where the ground state's bands lie at or near their edges, and where its own levels pointed to a narrower gap. So a place that symmetry doesn't fix is usually taken from those bands, and is only rough.", "Coordinates of k are in the reciprocal axes of the conventional cell."], "structure": {"cell": {"a": 4.408, "b": 8.63, "c": 21.985}, "sites": [["C", "4a", 0.0073, 0.0442, 0.3589], ["C", "4a", 0.0432, 0.8268, 0.1372], ["C", "4a", 0.0672, 0.9505, 0.9519], ["C", "4a", 0.0922, 0.1876, 0.3849], ["C", "4a", 0.1315, 0.9054, 0.3785], ["C", "4a", 0.1537, 0.0937, 0.9255], ["C", "4a", 0.1705, 0.3263, 0.7108], ["C", "4a", 0.1909, 0.8143, 0.9318], ["H", "4a", 0.0997, 0.4509, 0.512], ["H", "4a", 0.0652, 0.7975, 0.3571], ["H", "4a", 0.156, 0.7192, 0.5258], ["H", "4a", 0.0408, 0.3244, 0.9214], ["H", "4a", 0.1183, 0.7045, 0.9508], ["H", "4a", 0.1623, 0.0905, 0.7016], ["H", "4a", 0.2283, 0.5592, 0.7057], ["N", "4a", 0.0304, 0.2274, 0.9473], ["N", "4a", 0.2051, 0.5444, 0.1874], ["N", "4a", 0.2446, 0.8094, 0.1845], ["S", "4a", 0.0203, 0.5049, 0.3892], ["S", "4a", 0.0756, 0.8313, 0.7309]], "relaxed_in": "r²SCAN+rVV10", "starting_structure": "a measured one from the Crystallography Open Database"}, "values": {"band_gap_eV": 2.87, "gap_type": "indirect, but nearly direct", "valence_top_at": "near k = (0.32, 0, 0)", "conduction_bottom_at": "near k = (0.2, 0, 0)", "least_direct_gap_eV": 2.89, "least_direct_gap_at": "near k = (0.27, 0, 0)", "band_gap_with_spin_orbit_eV": 2.87}, "ground_state": {"method": "r²SCAN+rVV10", "program": "dft", "energy_above_hull_meV_per_atom": 125, "band_gap_eV": 2.24, "magnetic_order": "none"}, "notes_on_the_results": {"notes": ["At their nearest, the two edges' k-points lie 0.16 Å⁻¹ apart.", "Spin–orbit coupling doesn't change the gap in r²SCAN on this structure, and so is taken not to change HSE06's."]}, "run_times": {"this_property": ["HSE06 single point with band energies (80 atoms, 15 k-points, bands at 9 k-points): 67 s on 32 vCPUs (Intel Xeon).", "r²SCAN single point, 2 runs (80 atoms): 15 s (18 k-points) and 45 s (56 k-points) on 16 vCPUs (Intel Xeon).", "r²SCAN single point with band energies, 3 runs (80 atoms, 18 k-points): from 15 s (bands at 41 k-points) to 56 s (bands at 22 k-points) on 16 vCPUs, summing to 95 s.", "r²SCAN+SOC single point with band energies (80 atoms, 18 k-points, with a search for the band edges over many further k-points): 5.8 min on 16 vCPUs (Intel Xeon).", "Together these used 2.8 vCPU-hours.", "Of these, the runs added for a study of the band edges with spin–orbit coupling (methods run: r²SCAN, r²SCAN+SOC) used 2.2 vCPU-hours.", "A calculation may also rest on runs that weren't added for it."]}}